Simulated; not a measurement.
{"formula": "ThBrF3", "space_group": "Pnma", "property": "electric field gradients and quadrupole couplings", "method": {"name": "r²SCAN", "program": "dft", "known_error": "In our tests on 74 crystals, 83 quadrupole couplings of various elements lay typically 10% from the measured ones, and within 25% four times in five, though small ones can be far off."}, "notes": ["The gradients are for atoms at rest. Vzz is the tensor's principal value of largest size. A coupling is the size of eQVzz/h, for the isotope's tabulated quadrupole moment Q (Stone, IAEA, INDC(NDS)-0833, 2021). A site's number counts its element's sites in the structure's order.", "Spin–orbit coupling is left out, which can move the gradients at and beside Th. In our tests it moved some heavy elements' by next to nothing, and Bi's in Bi₂Se₃ by over half.", "We haven't compared a gradient at Th with measurement, so the known error doesn't cover it.", "The remaining notes are on the crystal's structure and ground state.", "The gap of a halide in r²SCAN is typically 25 to 35% too narrow, by our tests."], "caution": "Some of these results are doubtful; see the notes after them.", "structure": {"cell": {"a": 8.342, "b": 4.015, "c": 10.416}, "sites": [["Th", "4c", 0.1232, 0.25, 0.1515], ["Br", "4c", 0.1759, 0.25, 0.5017], ["F", "4c", 0.0357, 0.25, 0.9319], ["F", "4c", 0.3843, 0.25, 0.2405], ["F", "4c", 0.3566, 0.25, 0.7605]], "relaxed_in": "r²SCAN", "starting_structure": "a calculated one from the Alexandria database"}, "values": {"sites": {"Th": {"Vzz_1e21_V_per_m2": 16.1, "asymmetry": 0.99, "isotope": "229Th", "quadrupole_coupling_size_MHz": 1213, "highest_NQR_line_MHz": 321}, "Br": {"Vzz_1e21_V_per_m2": -14.3, "asymmetry": 0.24, "Vzz_axis": "at 85° to its shortest bond (to Th)", "isotope": "79Br", "quadrupole_coupling_size_MHz": 107, "highest_NQR_line_MHz": 53.8}, "F1": {"Vzz_1e21_V_per_m2": -4.28, "asymmetry": 0.56}, "F2": {"Vzz_1e21_V_per_m2": 6.9, "asymmetry": 0.05}, "F3": {"Vzz_1e21_V_per_m2": 4.74, "asymmetry": 0.56}}}, "ground_state": {"method": "r²SCAN", "program": "dft", "energy_above_hull_meV_per_atom": 0, "magnetic_order": "none"}, "notes_on_the_results": {"notes": ["By Löwdin's projections, Br's p orbital along the axis of Vzz holds 1.87 electrons, and the two across it 1.74 each on average. These counts move charge from anions to cations, so they compare only between sites with like neighbours, and to about 0.03 electron. In our tests an imbalance of under 0.2 electron followed the gradient poorly.", "Where the asymmetry is near 1, Vzz's sign and axis say little."]}, "run_times": {"this_property": ["r²SCAN single point with electric field gradients (20 atoms, 120 k-points): 54 s on 4 vCPUs (Intel Xeon).", "r²SCAN single point (20 atoms, 120 k-points): 46 s on 4 vCPUs (Intel Xeon).", "Together these used 6.7 vCPU-minutes."]}}